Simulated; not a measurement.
{"formula": "Zn2GaV3O11", "space_group": "P-1", "property": "spin–orbit splittings at the band edges", "method": {"name": "r²SCAN with spin–orbit coupling", "program": "dft", "known_error": "In our tests on 11 semiconductors with no atom heavier than tellurium, r²SCAN's split-off energies were typically 5% under the measured ones (in Carrier and Wei, arXiv:cond-mat/0403409), while its gaps are usually too narrow, and its spin splittings have had only one test against measurement (Sakano et al., arXiv:1205.3005)."}, "notes": ["The bands, and so the gap, were made self-consistent with spin–orbit coupling, with no atom moved.", "The crystal has an inversion, which with time reversal keeps every level twofold, so no band's spins are split.", "Coordinates of k are in the reciprocal axes of the conventional cell.", "The remaining notes are on the crystal's structure and ground state.", "In our tests on thirteen oxides of pentavalent V, the gap in r²SCAN was from 13% narrower than the measured one to 30% wider, and more often wider."], "structure": {"cell": {"a": 6.455, "b": 6.799, "c": 9.845, "alpha": 97.83, "beta": 101.73, "gamma": 101.36}, "sites": [["Zn", "2i", 0.1779, 0.3785, 0.3367], ["Zn", "2i", 0.2147, 0.9953, 0.7221], ["Ga", "2i", 0.3108, 0.3241, 0.9974], ["V", "2i", 0.2447, 0.8223, 0.0252], ["V", "2i", 0.3017, 0.9256, 0.3861], ["V", "2i", 0.3248, 0.5148, 0.7125], ["O", "2i", 0.0182, 0.288, 0.0039], ["O", "2i", 0.1103, 0.0661, 0.3525], ["O", "2i", 0.1527, 0.6823, 0.7245], ["O", "2i", 0.1875, 0.6837, 0.3589], ["O", "2i", 0.255, 0.3001, 0.7864], ["O", "2i", 0.284, 0.0297, 0.9401], ["O", "2i", 0.3057, 0.432, 0.5453], ["O", "2i", 0.3469, 0.922, 0.1951], ["O", "2i", 0.3759, 0.6227, 0.9884], ["O", "2i", 0.3868, 0.9918, 0.5794], ["O", "2i", 0.3931, 0.3709, 0.2111]], "relaxed_in": "r²SCAN", "starting_structure": "a calculated one from the Materials Project"}, "values": {"r²SCAN_gap_without_the_coupling_eV": 2.88, "r²SCAN_gap_with_the_coupling_eV": 2.88, "valence_top_at": "near k = (−0.42, 0.17, 0.58)", "conduction_bottom_at": "zone-boundary point k = (0, 0, 0.5)", "valence_spin_splitting_meV": 0, "valence_spin_splitting_coefficient_α_eV_Å": 0, "conduction_spin_splitting_meV": 0, "conduction_spin_splitting_coefficient_α_eV_Å": 0}, "ground_state": {"method": "r²SCAN", "program": "dft", "energy_above_hull_meV_per_atom": 2, "magnetic_order": "none"}, "notes_on_the_results": {"notes": ["Without the coupling, neither edge is a threefold level that lies clear of the other bands, so no split-off energy is given."]}, "run_times": {"this_property": ["r²SCAN+SOC single point with band energies (34 atoms, 24 k-points, with a search for the band edges over many further k-points): 36 s on 16 vCPUs (AMD EPYC)."]}}